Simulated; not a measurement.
{"material": "amorphous SiO₂/largely crystalline HfO₂ with an oxide layer of 50% P and 50% U", "family": "dipole layers between amorphous silica and largely crystalline hafnia", "design": {"dopant": "U", "codopant": "P", "share": 50}, "added_cations_1e14_per_cm2": {"P": 3.63, "U": 3.63}, "method": "Learned potentials made this structure. NEP89 quenched the two films, and PET-MAD relaxed them, and then, with every mass set to 25 u, melted the middle of the stack at 5000 K, held it at 3200 K for 4.5 ps, cooled it to 1400 K in 9 ps and then to 100 K, and relaxed it. r²SCAN at 500 eV (PAW, Γ point, dipole correction) then relaxed it for up to 12 steps, towards 0.12 eV/Å. Atoms tagged 0 stayed where the potentials put them, and those tagged 2 moved as one body. The undoped stacks' and crystalline oxides' values were calculated beforehand in the DFT code, with the same PAW files. A threshold shift is the vacuum step of a blank, which is the same stack with a layer of HfO₂, less this stack's. In trials with P alone, no chain of bonds joined the silica to the hafnia in 3 of 16 cells. The shift of such a cell is that of two separate faces with the oxide between them, and not of a bonded gate stack.", "check_against_measurements": "This method missed its check: for six elements, differences between mean shifts were 0.32 V off, where 0.25 was allowed and predicting no change gives 0.44. That supports a large change's direction, and not its size. The other quantities are unchecked. No measured shift was compared for P. No measured shift was compared for U.", "limits": "There is no silicon channel, gate metal or fixed charge, and the layer was put at the interface by hand. The potentials have no explicit long-range electrostatics. PET-MAD's energies favour large dipoles more than r²SCAN's do, so it probably exaggerates differences between layers. The slab's free faces can set its gap. The melt's height is fixed by an assumed volume for each oxide, which the added thickness mostly repeats.", "note": "This is one small glass. Its step scatters from glass to glass by 0.6 to 1.2 V, depending on the layer, so only the mean of many is a prediction. A state's shares are as the DFT code divides it among the atoms, and another division would give other shares.", "zero_of_the_shifts": "The blank only adds HfO₂ to HfO₂, which should shift nothing, yet its vacuum step lies 0.26 ± 0.05 V from that of the stack with no layer, for an unknown cause. So the zero of these shifts is unsure by about that much, and those from the blank were mostly more negative than the measured ones.", "threshold_shift_of_all_cells_V": {"mean": -0.467, "standard_error": 0.073, "cells": 119, "mean_from_the_stack_with_no_layer": -0.19}, "r2SCAN": {"vacuum_step_hafnia_less_silica_eV": -0.303, "slab_gap_eV": 0.342, "highest_filled_state_shares": {"O": 0.95, "Si": 0.0, "Hf": 0.05, "P": 0.0, "U": 0.0}, "lowest_empty_state_shares": {"O": 0.1, "Si": 0.0, "Hf": 0.0, "P": 0.0, "U": 0.89}, "threshold_shift_V": -1.62, "largest_force_left_eV_per_angstrom": 0.388, "dopants": {"P": {"effective_coordination_number": 3.91, "oxygen_bond_angstrom": 1.539, "share_of_its_oxygens_on_Si": 0.06, "share_of_its_oxygens_on_Hf": 0.56}, "U": {"effective_coordination_number": 4.26, "oxygen_bond_angstrom": 1.997, "share_of_its_oxygens_on_Si": 0.2, "share_of_its_oxygens_on_Hf": 0.4}}, "Si_O_Si_bridges": 46, "oxygens_on_one_Si": 4, "O_O_bonds": 0}, "structure_from_the_learned_potentials": {"cell_angstrom": [10.5, 10.5, 30.0], "elements": "O O O O O Si O Si O O O O Si O Si O Si O Si O O O O Si O Si Si Si O Si O O O Si O Si Si O Si Si O O Si O O Si O Si O O O O O O O Si Si O O O O Si O O O O O O Si O O Si O O O O Hf O Hf Hf Hf Hf O O O O O O O Hf O O O O O O Hf O Hf Hf O O O O O O Hf O O O O Hf O Hf O O O Hf O Hf O O O O Hf O O O O O Hf Hf Hf O O Hf Hf O O Hf O Hf Hf Hf O P P O O O O O O O O O O O O U O U O O P O O O O O P O U U", "tags": "111010001010100110011111111010010001111111010010001100111010000001000010112111222221212221211121221211112122112121212222221122122212111112112112111111111111111111111111111111", "positions_angstrom": [[4.801, 1.147, 10.431], [2.508, 7.546, 9.539], [5.695, 5.877, 11.642], [7.817, 4.798, 7.785], [9.5, 7.499, 16.66], [1.522, 1.25, 6.035], [5.402, 3.393, 7.528], [4.64, 0.647, 6.166], [9.788, 5.445, 15.076], [2.52, 8.545, 5.215], [4.285, 4.639, 9.559], [1.077, 5.396, 6.515], [4.736, 0.055, 9.22], [9.558, 6.74, 7.747], [8.636, 4.002, 6.629], [9.441, 0.918, 8.871], [2.972, 7.37, 11.082], [3.071, 0.876, 5.921], [10.462, 2.067, 8.388], [4.372, 8.108, 11.365], [1.901, 8.165, 11.962], [7.386, 6.854, 9.183], [4.602, 1.285, 13.103], [9.891, 5.294, 11.48], [0.089, 9.289, 10.286], [0.362, 8.374, 11.618], [7.032, 8.348, 9.725], [1.106, 8.886, 5.932], [8.733, 4.868, 12.508], [4.436, 5.568, 5.533], [0.708, 10.421, 5.472], [0.588, 2.669, 9.748], [4.964, 9.688, 5.532], [10.241, 6.297, 6.327], [1.336, 2.779, 5.429], [9.683, 0.448, 12.628], [4.467, 4.924, 11.142], [8.711, 0.31, 11.334], [4.16, 1.974, 11.709], [9.279, 10.218, 9.914], [3.128, 5.802, 11.489], [9.388, 5.127, 9.934], [2.011, 4.146, 6.061], [8.248, 9.242, 9.214], [1.316, 8.785, 7.559], [4.153, 4.334, 8.013], [0.182, 1.667, 12.269], [5.995, 3.208, 6.004], [0.04, 7.7, 5.549], [4.352, 5.691, 7.154], [10.191, 6.904, 11.608], [10.349, 9.409, 12.781], [7.597, 3.036, 5.898], [9.241, 5.176, 5.66], [3.16, 10.092, 9.242], [1.014, 2.714, 11.312], [5.69, 7.462, 12.017], [9.753, 3.099, 7.37], [6.974, 8.174, 11.355], [5.626, 4.54, 5.139], [3.855, 8.33, 7.454], [4.02, 8.399, 5.824], [4.667, 7.1, 5.088], [5.421, 1.825, 5.4], [1.115, 1.322, 7.58], [5.727, 9.256, 9.339], [2.792, 3.655, 7.415], [5.012, 0.698, 7.75], [2.661, 8.774, 8.476], [3.067, 4.83, 5.02], [4.752, 3.495, 11.795], [8.626, 5.834, 8.715], [5.714, 0.412, 21.401], [0.432, 3.004, 20.312], [2.264, 2.112, 24.979], [9.432, 6.068, 19.027], [4.96, 2.163, 18.836], [0.586, 7.572, 14.472], [7.514, 8.51, 24.552], [2.262, 5.924, 23.457], [0.513, 8.511, 24.555], [0.514, 3.26, 24.554], [7.514, 7.037, 23.164], [6.687, 1.186, 19.173], [0.513, 9.762, 22.97], [6.311, 0.864, 15.954], [0.514, 1.789, 23.165], [5.764, 7.365, 24.978], [0.514, 4.512, 22.972], [4.093, 5.211, 20.779], [9.261, 9.804, 24.926], [3.443, 8.654, 17.808], [1.31, 5.57, 18.849], [3.129, 7.763, 14.881], [9.262, 2.112, 24.978], [4.075, 6.355, 19.112], [4.014, 8.51, 24.555], [7.512, 1.787, 23.164], [4.013, 9.834, 20.8], [5.762, 5.924, 23.456], [3.87, 2.141, 17.169], [5.583, 8.901, 19.708], [5.854, 5.999, 21.288], [3.602, 0.129, 15.73], [2.263, 7.363, 24.981], [4.232, 3.439, 20.075], [5.762, 0.674, 23.454], [9.263, 7.363, 24.98], [3.886, 0.53, 19.126], [2.198, 5.65, 21.295], [4.011, 4.51, 22.973], [2.22, 7.45, 18.934], [7.513, 9.761, 22.968], [9.07, 8.33, 18.528], [4.011, 9.76, 22.971], [8.3, 8.247, 20.56], [2.261, 9.805, 24.929], [2.262, 0.675, 23.455], [0.513, 7.038, 23.165], [9.263, 0.675, 23.453], [5.763, 2.114, 24.979], [5.762, 4.556, 24.931], [9.436, 2.044, 17.438], [9.254, 5.656, 21.402], [7.513, 3.259, 24.555], [4.013, 1.788, 23.165], [0.485, 8.407, 18.907], [4.013, 7.036, 23.168], [7.511, 4.511, 22.971], [2.26, 4.555, 24.931], [7.676, 6.299, 20.364], [9.263, 5.924, 23.456], [7.447, 10.11, 20.699], [0.574, 3.795, 16.926], [3.88, 3.325, 14.703], [10.369, 5.68, 17.278], [0.543, 1.09, 20.563], [9.262, 4.553, 24.928], [2.291, 0.602, 21.318], [5.328, 7.586, 18.084], [5.764, 9.805, 24.928], [0.424, 4.938, 20.582], [7.768, 1.001, 17.515], [4.013, 3.259, 24.556], [6.877, 3.253, 14.377], [6.881, 4.551, 17.725], [10.469, 2.516, 16.368], [7.247, 7.267, 18.521], [1.024, 1.455, 16.108], [8.583, 9.847, 16.59], [7.12, 4.578, 19.241], [5.776, 5.486, 17.303], [7.829, 8.236, 14.4], [8.222, 4.73, 16.944], [9.216, 0.601, 21.282], [6.804, 6.029, 14.786], [2.554, 2.246, 11.473], [1.592, 6.767, 16.658], [9.682, 2.784, 15.084], [2.564, 0.249, 17.265], [1.25, 9.181, 16.052], [4.975, 2.008, 15.144], [9.096, 0.404, 14.123], [0.64, 4.255, 11.73], [6.514, 7.517, 14.813], [8.56, 10.23, 18.934], [6.444, 3.058, 17.393], [5.582, 7.803, 13.605], [1.262, 0.575, 18.667], [2.823, 8.311, 20.58], [1.797, 7.764, 15.467], [5.932, 8.055, 16.097], [8.324, 4.439, 14.56], [9.64, 9.019, 15.13]]}, "structure_after_r2SCAN": {"cell_angstrom": [10.5, 10.5, 30.0], "elements": "O O O O O Si O Si O O O O Si O Si O Si O Si O O O O Si O Si Si Si O Si O O O Si O Si Si O Si Si O O Si O O Si O Si O O O O O O O Si Si O O O O Si O O O O O O Si O O Si O O O O Hf O Hf Hf Hf Hf O O O O O O O Hf O O O O O O Hf O Hf Hf O O O O O O Hf O O O O Hf O Hf O O O Hf O Hf O O O O Hf O O O O O Hf Hf Hf O O Hf Hf O O Hf O Hf Hf Hf O P P O O O O O O O O O O O O U O U O O P O O O O O P O U U", "tags": "111010001010100110011111111010010001111111010010001100111010000001000010112111222221212221211121221211112122112121212222221122122212111112112112111111111111111111111111111111", "positions_angstrom": [[4.782, 1.16, 10.43], [2.479, 7.55, 9.535], [5.654, 5.921, 11.627], [7.817, 4.798, 7.785], [9.203, 7.787, 16.556], [1.522, 1.25, 6.035], [5.402, 3.393, 7.528], [4.64, 0.647, 6.166], [9.711, 5.39, 15.104], [2.52, 8.545, 5.215], [4.267, 4.644, 9.558], [1.077, 5.396, 6.515], [4.71, 0.066, 9.219], [9.558, 6.74, 7.747], [8.636, 4.002, 6.629], [9.454, 0.908, 8.851], [2.901, 7.368, 11.086], [3.071, 0.876, 5.921], [10.462, 2.067, 8.388], [4.286, 8.134, 11.368], [1.794, 8.129, 11.957], [7.385, 6.864, 9.179], [4.545, 1.326, 13.108], [9.806, 5.286, 11.529], [-0.01, 9.241, 10.284], [0.252, 8.359, 11.64], [6.983, 8.348, 9.706], [1.106, 8.886, 5.932], [8.69, 4.818, 12.6], [4.436, 5.568, 5.533], [0.708, 10.421, 5.472], [0.584, 2.722, 9.717], [4.964, 9.688, 5.532], [10.241, 6.297, 6.327], [1.336, 2.779, 5.429], [9.649, 0.514, 12.539], [4.444, 4.946, 11.136], [8.655, 0.361, 11.274], [4.143, 2.01, 11.694], [9.225, 10.214, 9.88], [3.09, 5.802, 11.486], [9.327, 5.134, 9.974], [2.011, 4.146, 6.061], [8.164, 9.281, 9.176], [1.316, 8.785, 7.559], [4.153, 4.334, 8.013], [0.192, 1.684, 12.187], [5.995, 3.208, 6.004], [0.04, 7.7, 5.549], [4.352, 5.691, 7.154], [10.054, 6.903, 11.684], [10.238, 9.456, 12.757], [7.597, 3.036, 5.898], [9.241, 5.176, 5.66], [3.132, 10.106, 9.232], [1.01, 2.771, 11.277], [5.619, 7.504, 12.006], [9.753, 3.099, 7.37], [6.911, 8.204, 11.344], [5.626, 4.54, 5.139], [3.855, 8.33, 7.454], [4.02, 8.399, 5.824], [4.667, 7.1, 5.088], [5.421, 1.825, 5.4], [1.115, 1.322, 7.58], [5.664, 9.242, 9.341], [2.792, 3.655, 7.415], [5.012, 0.698, 7.75], [2.661, 8.774, 8.476], [3.067, 4.83, 5.02], [4.758, 3.52, 11.789], [8.626, 5.834, 8.715], [5.53, 0.753, 21.398], [0.396, 3.25, 20.414], [2.112, 2.503, 24.997], [9.028, 6.532, 18.91], [4.788, 2.49, 18.844], [0.364, 7.74, 14.517], [7.362, 8.901, 24.57], [2.11, 6.314, 23.475], [0.362, 8.902, 24.573], [0.362, 3.65, 24.572], [7.362, 7.428, 23.182], [6.545, 1.652, 19.214], [0.361, 10.152, 22.988], [6.17, 1.122, 16.011], [0.362, 2.179, 23.183], [5.613, 7.756, 24.996], [0.362, 4.902, 22.99], [3.951, 5.508, 20.822], [9.11, 10.195, 24.944], [3.114, 8.94, 17.83], [0.921, 5.903, 19.023], [2.91, 7.865, 14.943], [9.111, 2.503, 24.996], [3.772, 6.656, 19.154], [3.862, 8.9, 24.574], [7.361, 2.178, 23.182], [3.812, 10.164, 20.84], [5.611, 6.314, 23.474], [3.74, 2.376, 17.103], [5.211, 9.168, 19.707], [5.671, 6.36, 21.309], [3.428, 0.317, 15.742], [2.111, 7.754, 24.999], [4.042, 3.751, 20.078], [5.61, 1.065, 23.472], [9.111, 7.754, 24.998], [3.734, 0.839, 19.097], [2.076, 6.021, 21.331], [3.859, 4.9, 22.991], [1.907, 7.756, 19.088], [7.361, 10.151, 22.987], [8.766, 8.613, 18.474], [3.86, 10.15, 22.989], [8.061, 8.584, 20.563], [2.109, 10.196, 24.947], [2.111, 1.065, 23.473], [0.362, 7.429, 23.183], [9.112, 1.066, 23.471], [5.611, 2.505, 24.997], [5.611, 4.946, 24.949], [9.485, 2.139, 18.187], [9.141, 6.008, 21.363], [7.361, 3.65, 24.573], [3.862, 2.178, 23.184], [0.184, 8.708, 18.835], [3.861, 7.427, 23.186], [7.359, 4.901, 22.989], [2.108, 4.945, 24.95], [7.493, 6.642, 20.406], [9.112, 6.315, 23.474], [7.274, 10.478, 20.742], [0.249, 4.033, 17.156], [3.585, 3.303, 14.582], [10.105, 5.954, 17.384], [0.398, 1.346, 20.579], [9.111, 4.944, 24.946], [2.16, 0.983, 21.34], [5.026, 7.854, 18.109], [5.612, 10.196, 24.946], [0.334, 5.135, 20.823], [7.65, 1.444, 17.564], [3.862, 3.65, 24.574], [6.631, 3.544, 14.402], [6.651, 4.873, 17.757], [10.18, 2.659, 16.889], [6.908, 7.615, 18.55], [0.766, 1.74, 16.331], [8.696, 10.321, 16.561], [6.882, 4.908, 19.269], [5.515, 5.753, 17.313], [7.552, 8.701, 14.463], [8.006, 5.063, 16.991], [9.031, 0.934, 21.252], [6.925, 6.342, 14.852], [2.55, 2.32, 11.437], [1.309, 7.006, 16.737], [8.923, 2.69, 15.931], [2.418, 0.481, 17.315], [1.07, 9.406, 16.014], [4.779, 2.128, 15.136], [9.08, 0.616, 14.036], [0.594, 4.286, 11.735], [6.375, 7.76, 14.837], [8.081, 10.443, 18.843], [6.275, 3.374, 17.388], [5.458, 7.83, 13.589], [1.167, 0.721, 18.747], [2.476, 8.726, 20.649], [1.577, 7.945, 15.519], [5.671, 8.242, 16.073], [8.165, 4.536, 14.668], [9.479, 9.28, 15.132]]}, "run_times": ["melt and quench of 2 cells with the learned potential PET-MAD, 64 runs (174 atoms): 2,369 to 5,615 s each on 4 vCPUs (AMD EPYC, Intel Xeon).", "r²SCAN relaxation, 128 runs (174 atoms): 483 to 8,116 s each on 16 vCPUs (AMD EPYC, Intel Xeon).", "HSE06 single point, 4 runs (174 atoms): 619 to 844 s each on 16 vCPUs (AMD EPYC)."]}